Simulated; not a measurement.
{"formula": "YIr2Al2", "space_group": "P4/nmm", "property": "relaxed structure and formation energy", "method": {"name": "r²SCAN", "program": "our DFT code", "known_error": "On alloys and other crystals with few anions or none in our tests, it missed measured formation enthalpies by 0.05 eV per atom and volumes by 1.5% on average. Its competing phases and elements may have used any of our builds. Put on one zero, their energies agreed within 0.13 meV per atom in nine of ten, but about one magnetic run in fifty ended in another state."}, "notes": ["A learned potential took the relaxation's first steps, and DFT finished it. No distortion of lower symmetry was looked for, except any that an order of spins or orbitals brings, so the crystal may be unstable against one.", "The values with spin–orbit coupling rest on a further run, with no atom moved. All the others leave it out. In our tests on six compounds, our DFT code and VASP differed by 0.01 eV per atom on average in the coupling's effect on the formation energy.", "The hull is built from a list of measured and predicted phases of these elements, in the same method. Most of those were relaxed by a learned potential and then loosely by DFT, which in a few left the potential's cell as it was.", "In our tests the cohesive energies of 22 transition metals missed by 0.4 eV per atom on average, and a compound carries its elements' errors in proportion.", "The states at the Fermi level are averaged over about 0.1 eV.", "A label such as Ir1 counts that element's sites, in the structure's order.", "The formation energy is relative to hcp Y (ferromagnetic in r²SCAN, unlike the real metal; the moments lower that metal by about 40 meV per Y atom), fcc Ir and fcc Al.", "Our list of phases has no other structure of this formula, so none was compared."], "values": {"formation_energy_eV_per_atom": -0.989, "energy_above_hull_meV_per_atom": 35, "cohesive_energy_eV_per_atom": 6.1, "band_gap_eV": 0.0, "states_at_fermi_level_per_eV_per_atom": 0.41, "unenhanced_sommerfeld_coefficient_mJ_per_K2_per_mol_of_atoms": 0.97, "density_g_per_cm3": 9.82, "volume_Å3_per_atom": 17.84, "magnetic_order": "none", "formation_energy_with_spin_orbit_eV_per_atom": -0.971, "band_gap_with_spin_orbit_eV": 0.0, "states_at_fermi_level_with_spin_orbit_per_eV_per_atom": 0.44, "dimensions_of_bonding": 3, "is_polar": false, "nearest_neighbours_Å": {"Ir–Al": 2.44, "Y–Ir": 3.16}, "neighbours": {"Y": "8 Ir (4 at 3.16 and 4 at 3.26 Å) and 8 Al (4 at 3.19 and 4 at 3.39 Å)", "Ir1": "4 Al at 2.44 Å, 4 Ir at 2.98 Å and 4 Y at 3.16 Å [distorted cuboctahedron]", "Ir2": "5 Al (1 at 2.45 and 4 at 2.50 Å) and 4 Y at 3.26 Å", "Al1": "4 Ir at 2.50 Å, 4 Al at 2.98 Å and 4 Y at 3.39 Å [distorted cuboctahedron]", "Al2": "5 Ir (4 at 2.44 and 1 at 2.45 Å) and 4 Y at 3.19 Å"}, "lowest_mixture_of_other_formulas": [{"formula": "YIrAl", "space_group": "Pnma", "share_of_atoms": 0.6, "formation_energy_eV_per_atom": -1.014, "structure_is_by_analogy": true}, {"formula": "IrAl", "space_group": "Pm-3m", "share_of_atoms": 0.4, "formation_energy_eV_per_atom": -1.037, "structure_is_from": "the Materials Project"}], "energy_above_that_mixture_meV_per_atom": 35}, "structure": {"origin_choice": 2, "cell": {"a": 4.219, "c": 10.022}, "sites": [["Y", "2c", 0.25, 0.25, 0.2354], ["Ir", "2a", 0.75, 0.25, 0], ["Ir", "2c", 0.25, 0.25, 0.6331], ["Al", "2b", 0.75, 0.25, 0.5], ["Al", "2c", 0.25, 0.25, 0.8771]], "relaxed_in": "r²SCAN", "before_relaxation": {"source": "a calculated one from the Alexandria database", "space_group": "P4/nmm", "origin_choice": 2, "cell": {"a": 4.235, "c": 10.125}, "sites": [["Y", "2c", 0.25, 0.25, 0.236], ["Ir", "2a", 0.75, 0.25, 0], ["Ir", "2c", 0.25, 0.25, 0.6338], ["Al", "2b", 0.75, 0.25, 0.5], ["Al", "2c", 0.25, 0.25, 0.8763]]}}, "notes_on_the_results": {"notes": ["No lower state came from starting with parallel or opposed spins."]}, "run_times": {"relaxation_and_ground_state": ["The learned potential PET-MAD, first guess at the structure, which DFT may not use (10 atoms): 13 s on 4 vCPUs (AMD EPYC).", "Our DFT code, r²SCAN single point, 8 runs (10 atoms): from 6 s (196 k-points, light settings) to 15 s (196 k-points, spin-polarised, light settings) on 4 vCPUs, summing to 83 s.", "Our DFT code, r²SCAN single point, 4 runs (20 atoms, spin-polarised, light settings): from 9 s to 14 s (both of those: 98 k-points) on 16 vCPUs (AMD EPYC), summing to 49 s.", "Our DFT code, r²SCAN relaxation (10 atoms, 256 k-points, 5 steps): 9 s on 16 vCPUs (AMD EPYC).", "Our DFT code, r²SCAN single point with band energies (10 atoms, 256 k-points, bands at 126 k-points): 8 s on 16 vCPUs (AMD EPYC).", "Our DFT code, r²SCAN single point with density of states (10 atoms, 147 k-points, 1,176-point k-mesh for the density of states): 16 s on 4 vCPUs (Intel Xeon).", "Our DFT code, r²SCAN+SOC single point with density of states (10 atoms, 147 k-points, 1,176-point k-mesh for the density of states): 20 s on 16 vCPUs (AMD EPYC).", "Together these used 30 vCPU-minutes."]}}